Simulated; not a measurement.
{"material": "amorphous TeO₂", "defect": "C in place of O", "method": "These results are calculated by density functional theory, in the hybrid HSE06 unless a key names another functional. The film is modelled by 6 periodic cells, with no surface, which were chosen from 8 for a low energy and a wide gap. First the learned potential PET-MAD-S 1.6 quenched them from the melt at about 50 K/ps, with springs to keep hot anions from pairing. r²SCAN then aged each by keeping whichever of over 100 local disturbances lowered it, and r²SCAN+rVV10 relaxed it to zero stress. Plain r²SCAN then relaxed its atoms once more. Each site is a random O atom of a cell. The film only relaxes about the defect, and isn't melted or annealed with it, so an impurity that was there during growth may be bonded otherwise. Our plane-wave PAW DFT code relaxed each charge at fixed volume and spin, first in r²SCAN (500 eV) from distorted starts and from the neighbouring charges' structures, and then in HSE06 (450 eV) from the best of those, at Γ. Spin–orbit coupling and zero-point motion are left out. Charged cells have Kumagai and Oba's correction, and vertical levels that of Gake et al., both in our own code, with the film's dielectric constants from perturbation theory in r²SCAN, at Γ in one to three of its cells.", "known_error": "In our tests, mostly on vacancies, H and main-group guests in oxides and nitrides, a site's thermodynamic level in HSE06 moved by 0.05 eV in VASP at the same structures (root mean square), by 0.2 in a cell four times as large, and by 0.2 with 60% more starts, which moved a mean of six sites by 0.1. Most hardly moved, and a few by 1 eV or more. Those starts moved HSE06's vertical levels by 0.4 eV, and formation energies in both HSE06 and r²SCAN by 0.2, apart from two sites in Si₃N₄. Where we compared them, HSE06's gaps of such cells lay from about 1.5 eV under measured ones (SiO₂ and AlN) to about 1 over (Nb₂O₅), so whether a level near an edge is in a real film's gap isn't settled.", "check_against_measurements": "In HSE06, eleven vertical levels in amorphous oxides were 0.9 eV from measured absorption, photoemission and detrapping energies (root mean square), which misses our bar of 0.6, though an absorption also has the attraction that these leave out. The error in a change was 1.2 eV, against 2.1 for predicting none. HSE06's thermodynamic levels in two silicate glasses failed against redox potentials in melts: under 80% of pairs were in order, and changes were worse than predicting none. A melt compensates each charge and these cells don't, and the errors follow the defect's charge, by about 1 eV for each unit.", "warnings": [], "definitions": "A level is the Fermi level at which two relaxed charges are equal in energy, whatever barrier lies between them. A vertical level keeps the atoms of its first charge, and has no attraction between electron and hole. Each method's edges are its own highest filled and lowest empty levels of the same cell with nothing added. They can be tail states, and they and the film's own traps can lie on the miscoordinated atoms that a fast quench leaves. U is the level at which a charge gains an electron less that at which it loses one. It is given only at sites where every carrier is on or beside the defect, so its mean needn't be the difference of the mean levels. A carrier counts as spread if under about half of it lies in a sphere of 15 atoms' volume. So small a cell can't hold a shallow, hydrogen-like state. A state with no unpaired electron is spin-restricted. Each method has its own state of each charge, which is the lowest that it found, except that one with a spread carrier has to be 0.7 eV lower to count, and one with a carrier trapped elsewhere 0.5 eV. Charges that weren't tried can be lower, as the film itself can trap further carriers. A bond is any contact within 0.45 Å of the covalent radii's sum that no third atom bridges at over 80°. Formation energies have the Fermi level at the method's own valence edge, and exchange atoms with graphite and O₂ molecules. They leave out what the glass itself gained, where undoing the defect shows a gain. An atom's spin or share is that in its Voronoi cell.", "charges_tried": ["+2", "+1", "0", "−1", "−2"], "site": "4 of 6", "place_angstrom": [1.85, 5.16, 6.07], "bonds_of_the_O_that_was_there_in_r2scan": "Te at 1.89, Te at 2.39, Te at 2.42 Å", "the_host_cells_atoms_by_number_of_bonds_in_r2scan": {"O": {"1": 3, "2": 59, "3": 6}, "Te": {"3": 8, "4": 15, "5": 11}}, "structure_before_relaxing_made_from_the_r2scan_host": {"lattice_angstrom": [[12.537, -0.058, 0.458], [-0.056, 11.544, 0.26], [0.458, 0.265, 11.559]], "positions_angstrom": {"O1": [10.78, 6.25, 7.0], "O2": [3.38, 7.62, 10.24], "O3": [12.35, 3.47, 6.59], "O4": [8.45, 5.75, 5.36], "O5": [10.99, 3.39, 11.59], "O6": [0.16, 9.71, 6.45], "O7": [2.92, 10.2, 11.82], "O8": [7.01, 1.0, 10.24], "O9": [11.35, 1.76, 4.79], "O10": [3.28, 4.28, 3.96], "O11": [6.28, 2.68, 6.14], "O12": [9.64, 2.76, 2.69], "O13": [7.9, 2.53, 0.79], "O14": [8.27, 0.73, 6.98], "O15": [9.73, 3.59, 6.33], "O16": [2.31, -0.44, 7.22], "O17": [4.28, 2.74, 9.45], "O18": [11.48, 2.67, 8.94], "O19": [4.43, 6.4, 12.42], "O20": [1.34, 10.95, 2.54], "O21": [1.52, 6.46, 3.62], "O22": [5.46, 1.57, 0.75], "O23": [4.84, 11.61, 3.21], "O24": [7.72, 4.66, 2.72], "O25": [6.37, 2.29, 3.36], "O26": [4.58, 11.33, 9.63], "O27": [5.67, 8.5, 7.51], "O28": [2.14, 4.3, 10.76], "O29": [10.29, 7.3, 3.62], "O30": [10.35, 7.36, 0.86], "O31": [10.05, 8.6, 7.93], "O32": [11.82, 0.86, 2.49], "O33": [3.6, 8.21, 2.86], "O34": [6.98, 10.05, 10.44], "O35": [2.9, 8.18, 7.57], "O36": [4.67, 8.63, 0.32], "O37": [9.63, 0.25, 1.19], "O38": [6.56, 9.25, 3.88], "O39": [3.01, 2.3, 0.75], "O40": [5.58, 5.67, 7.06], "O41": [5.93, 11.35, 5.8], "O42": [8.91, 8.07, 10.22], "O43": [6.93, 10.94, 1.59], "O44": [7.34, 8.33, 0.96], "O45": [5.19, 3.94, 1.49], "O46": [10.16, 10.73, 6.66], "O47": [1.02, 9.2, 9.26], "O48": [8.82, 2.9, 9.76], "O49": [11.47, 10.47, 4.43], "O50": [7.74, 7.01, 8.02], "O51": [1.34, 2.24, 2.89], "O52": [12.22, 9.39, 1.2], "O53": [3.96, 9.32, 5.34], "O54": [3.1, 5.12, 8.42], "O55": [9.08, 9.53, 2.62], "O56": [1.91, 1.06, 9.57], "O57": [4.04, 6.66, 5.15], "O58": [2.25, 2.69, 7.28], "O59": [9.95, 11.22, 9.35], "O60": [6.67, 5.86, 0.29], "O61": [8.89, 8.91, 5.25], "O62": [5.78, 4.79, 4.5], "O63": [1.53, 4.6, 1.81], "O64": [11.48, 7.15, 9.66], "O65": [12.71, 0.88, 6.87], "O66": [0.73, 7.44, 10.99], "O67": [10.93, 4.95, 2.21], "Te68": [3.86, 4.52, 10.01], "Te69": [11.04, 2.03, 6.73], "Te70": [0.45, 0.61, 3.63], "Te71": [7.11, 2.78, 10.92], "Te72": [6.55, 11.16, 3.78], "Te73": [8.9, 10.4, 8.1], "Te74": [4.1, 9.6, 7.18], "Te75": [10.44, 2.04, 10.33], "Te76": [5.58, 5.74, 1.83], "Te77": [5.58, 11.17, 11.2], "Te78": [6.41, 1.03, 6.96], "Te79": [9.97, 0.86, 2.95], "Te80": [11.49, 6.75, 2.25], "Te81": [1.1, 4.16, 7.5], "Te82": [0.91, 10.87, 0.69], "Te83": [8.3, 8.12, 3.68], "Te84": [2.99, 7.88, 0.73], "Te85": [4.61, 2.18, 2.3], "Te86": [9.21, 4.03, 1.27], "Te87": [3.28, 1.3, 8.41], "Te88": [4.22, 4.83, 5.76], "Te89": [11.85, 8.58, 10.97], "Te90": [7.32, 3.64, 4.33], "Te91": [8.41, 10.08, 0.89], "Te92": [2.71, 7.94, 4.46], "Te93": [1.26, 2.94, 0.89], "Te94": [0.41, 11.0, 7.84], "Te95": [10.24, 5.22, 5.53], "Te96": [9.75, 6.88, 8.78], "Te97": [1.85, 7.46, 9.15], "Te98": [1.41, 4.57, 3.79], "Te99": [6.65, 7.13, 6.54], "Te100": [11.05, 9.24, 5.81], "Te101": [7.05, 8.03, 10.84], "C102": [1.85, 5.16, 6.07]}}, "gap_in_hse06_ev": 3.91, "gap_in_r2scan_ev": 3.1, "levels": [{"charges": "+2/+1", "above_valence_edge_in_hse06_ev": 2.34, "below_conduction_edge_in_hse06_ev": 1.57, "above_valence_edge_in_r2scan_ev": 1.86, "notes_on_hse06": ["Here a carrier lies mainly on the film's atoms beyond the defect's first neighbours at charge +1, in a trap that the film has anyway or that the defect made."]}, {"charges": "+1/0", "above_valence_edge_in_hse06_ev": 1.67, "below_conduction_edge_in_hse06_ev": 2.24, "above_valence_edge_in_r2scan_ev": 1.31, "notes_on_hse06": ["Here a carrier lies mainly on the film's atoms beyond the defect's first neighbours at charge +1, in a trap that the film has anyway or that the defect made."]}, {"charges": "0/−1", "above_valence_edge_in_hse06_ev": 2.35, "below_conduction_edge_in_hse06_ev": 1.56, "above_valence_edge_in_r2scan_ev": 1.69, "notes_on_hse06": ["Here a carrier lies mainly on the film's atoms beyond the defect's first neighbours at charge −1, in a trap that the film has anyway or that the defect made."]}, {"charges": "−1/−2", "above_valence_edge_in_hse06_ev": 2.07, "below_conduction_edge_in_hse06_ev": 1.83, "above_valence_edge_in_r2scan_ev": 1.57, "notes_on_hse06": ["Here a carrier lies mainly on the film's atoms beyond the defect's first neighbours at charge −1, in a trap that the film has anyway or that the defect made."]}, {"charges": "+2/0", "above_valence_edge_in_hse06_ev": 2.0, "below_conduction_edge_in_hse06_ev": 1.9, "above_valence_edge_in_r2scan_ev": 1.59}, {"charges": "0/−2", "above_valence_edge_in_hse06_ev": 2.21, "below_conduction_edge_in_hse06_ev": 1.7, "above_valence_edge_in_r2scan_ev": 1.63}], "states_in_hse06": [{"charge": "+2", "unpaired_electrons": 0, "carriers": "on or beside the defect", "lowest_of_the_charges_tried_at_fermi_levels": "below 2.00 eV", "formation_energy_in_r2scan_ev": 0.09, "correction_included_in_hse06_ev": 0.15, "bonds_of_the_added_C": "O at 1.22, O at 1.27, Te at 2.20 Å", "new_bonds_between_anions": ["O10–C102 at 1.27 Å", "O58–C102 at 1.22 Å"], "other_minima": [{"uncorrected_energy_over_this_in_hse06_ev": -0.49, "unpaired_electrons": 0, "carriers": "some trapped elsewhere in the film"}, {"uncorrected_energy_over_this_in_hse06_ev": -0.34, "unpaired_electrons": 0, "carriers": "some trapped elsewhere in the film"}], "unpaired_electrons_tried_in_either_method": [0, 2], "starts": {"HSE06": 3, "r²SCAN": 24}, "largest_force_ev_per_angstrom": 0.023, "relaxed_positions_of_atoms_that_moved_over_0.15_angstrom": {"O2": [3.23, 7.64, 10.27], "O4": [8.55, 5.55, 5.23], "O6": [-0.05, 9.6, 6.54], "O7": [2.59, 10.01, 11.65], "O8": [7.04, 1.16, 10.26], "O9": [11.35, 1.58, 4.77], "O10": [2.28, 2.48, 4.75], "O11": [6.3, 2.81, 6.39], "O12": [9.75, 2.78, 2.57], "O14": [8.0, 0.73, 7.19], "O16": [2.23, -0.74, 7.27], "O19": [4.49, 6.38, 12.21], "O20": [1.17, 10.7, 2.51], "O21": [3.01, 5.02, 3.77], "O23": [4.93, 11.78, 3.14], "O24": [7.92, 4.72, 2.72], "O26": [4.55, 11.58, 9.85], "O27": [5.45, 8.43, 7.38], "O28": [2.15, 4.8, 10.21], "O29": [10.15, 7.39, 3.59], "O30": [10.22, 7.18, 0.86], "O33": [3.83, 7.67, 3.04], "O35": [2.74, 8.04, 7.69], "O38": [6.5, 9.43, 3.88], "O39": [3.19, 3.45, 0.25], "O40": [5.99, 5.53, 7.27], "O41": [5.88, 11.51, 5.72], "O43": [7.04, 11.1, 1.33], "O45": [5.46, 4.01, 1.56], "O46": [9.96, 10.72, 6.64], "O47": [0.78, 9.02, 9.24], "O48": [8.76, 3.12, 9.74], "O49": [11.48, 10.39, 4.56], "O50": [7.73, 7.38, 7.95], "O51": [1.7, 2.6, 2.31], "O52": [11.97, 9.06, 1.36], "O53": [3.42, 9.06, 5.32], "O54": [3.55, 4.74, 7.97], "O55": [8.99, 9.65, 2.65], "O56": [2.43, 1.4, 11.06], "O57": [4.26, 6.51, 5.67], "O58": [3.45, 1.92, 6.54], "O60": [6.71, 6.04, 0.32], "O61": [8.72, 8.84, 5.29], "O62": [6.01, 4.89, 4.61], "O63": [1.22, 4.94, 1.64], "O64": [11.33, 7.01, 9.67], "O66": [0.58, 7.31, 11.0], "Te68": [4.01, 4.58, 9.96], "Te70": [0.26, 0.3, 3.67], "Te71": [7.15, 2.95, 10.92], "Te72": [6.57, 11.31, 3.89], "Te73": [8.74, 10.53, 8.16], "Te74": [3.76, 9.5, 7.13], "Te75": [10.35, 2.17, 10.28], "Te77": [5.89, 11.35, 11.46], "Te78": [6.15, 1.1, 7.0], "Te81": [1.39, 4.0, 7.16], "Te82": [0.6, 10.6, 0.72], "Te85": [4.81, 2.28, 2.38], "Te87": [3.17, 1.23, 9.39], "Te88": [4.67, 4.65, 6.2], "Te89": [11.66, 8.42, 10.97], "Te90": [7.55, 3.85, 4.36], "Te92": [2.92, 7.3, 4.54], "Te93": [1.33, 3.4, 0.46], "Te95": [10.38, 5.14, 5.52], "Te97": [1.66, 7.32, 9.24], "Te98": [1.43, 4.1, 3.47], "Te100": [10.81, 9.11, 6.03], "C102": [2.57, 2.56, 5.98]}}, {"charge": "+1", "unpaired_electrons": 1, "carriers": "some trapped elsewhere in the film", "formation_energy_in_r2scan_ev": 1.96, "correction_included_in_hse06_ev": 0.16, "bonds_of_the_added_C": "O at 1.15, O at 1.15 Å", "new_bonds_between_anions": ["O51–C102 at 1.15 Å", "O58–C102 at 1.15 Å"], "shortest_new_or_shortened_unbridged_contacts_between_the_films_cations": ["Te81–Te88 at 2.71 Å"], "atoms_with_most_spin": [{"atom": "Te88", "spin": 0.51, "from_the_added_atom_angstrom": 3.7, "bonds": "O at 2.00, O at 2.33, Te at 2.71 Å"}, {"atom": "Te81", "spin": 0.19, "from_the_added_atom_angstrom": 4.5, "bonds": "O at 2.01, Te at 2.71 Å"}, {"atom": "O57", "spin": 0.13, "from_the_added_atom_angstrom": 5.7, "bonds": "Te at 1.81 Å"}], "trapped_pairs": [{"what": "a pair of electrons", "mainly_on": [{"atom": "Te81", "share": 0.46, "from_the_added_atom_angstrom": 4.5, "bonds": "O at 2.01, Te at 2.71 Å"}, {"atom": "Te88", "share": 0.11, "from_the_added_atom_angstrom": 3.7, "bonds": "O at 2.00, O at 2.33, Te at 2.71 Å"}]}], "unpaired_electrons_tried_in_either_method": [1, 3], "starts": {"HSE06": 4, "r²SCAN": 32}, "largest_force_ev_per_angstrom": 0.037, "relaxed_positions_of_atoms_that_moved_over_0.15_angstrom": {"O1": [10.58, 6.22, 7.04], "O2": [3.23, 7.15, 10.1], "O3": [12.43, 3.35, 6.47], "O4": [8.42, 5.58, 5.26], "O5": [11.22, 3.53, 11.4], "O7": [2.84, 9.99, 12.01], "O8": [7.2, 1.29, 10.26], "O9": [11.24, 1.49, 4.85], "O10": [2.49, 3.94, 4.22], "O11": [6.63, 2.76, 6.09], "O12": [10.09, 2.88, 2.42], "O13": [8.17, 2.74, 0.65], "O14": [8.23, 0.73, 7.31], "O16": [2.28, -0.64, 7.43], "O17": [4.66, 3.15, 9.48], "O19": [4.45, 6.45, 13.33], "O20": [0.96, 10.42, 2.75], "O21": [0.75, 6.13, 3.69], "O22": [5.63, 1.78, 0.69], "O23": [5.04, 11.77, 3.18], "O24": [8.15, 4.74, 2.58], "O25": [6.72, 2.27, 3.16], "O26": [4.67, 11.9, 9.84], "O27": [5.36, 8.29, 7.4], "O28": [2.41, 4.45, 10.6], "O29": [10.22, 7.42, 3.68], "O32": [11.87, 0.74, 2.58], "O33": [3.3, 8.64, 2.87], "O34": [7.01, 10.28, 10.48], "O35": [2.64, 8.06, 7.53], "O36": [4.68, 8.49, 0.48], "O37": [9.81, 0.29, 0.95], "O39": [3.07, 2.23, 1.0], "O40": [5.83, 5.78, 8.67], "O41": [6.19, 11.44, 5.74], "O42": [8.72, 8.01, 10.19], "O43": [7.1, 11.12, 1.3], "O45": [5.52, 4.1, 1.47], "O46": [10.06, 10.65, 6.83], "O47": [0.81, 8.94, 9.17], "O48": [8.88, 3.26, 9.66], "O49": [11.11, 10.27, 4.52], "O50": [7.79, 7.35, 7.59], "O51": [2.58, 1.0, 3.79], "O52": [12.06, 9.34, 1.06], "O53": [3.54, 9.56, 5.48], "O54": [3.2, 5.18, 8.24], "O56": [2.25, 1.68, 10.24], "O57": [3.93, 6.83, 4.88], "O58": [3.76, 1.33, 5.74], "O59": [9.9, 11.15, 9.52], "O60": [6.42, 6.09, 0.24], "O62": [5.95, 4.69, 4.12], "O63": [1.54, 4.4, 1.65], "O64": [11.18, 6.9, 9.75], "O66": [0.57, 7.29, 10.94], "O67": [11.1, 5.15, 2.29], "Te68": [4.18, 5.13, 9.83], "Te70": [0.0, 0.06, 3.82], "Te71": [7.29, 3.11, 10.89], "Te72": [6.69, 11.28, 3.84], "Te73": [8.79, 10.43, 8.29], "Te74": [3.8, 9.51, 7.36], "Te75": [10.43, 2.26, 10.25], "Te76": [5.81, 5.86, 2.1], "Te77": [5.97, 11.56, 11.45], "Te79": [9.96, 1.0, 2.65], "Te80": [11.49, 7.0, 2.35], "Te81": [1.05, 3.98, 7.54], "Te82": [0.84, 10.67, 0.88], "Te84": [3.05, 7.86, 1.1], "Te85": [4.94, 2.41, 2.33], "Te86": [9.51, 4.27, 1.19], "Te87": [3.56, 1.69, 8.94], "Te88": [3.17, 4.62, 5.98], "Te89": [11.68, 8.4, 10.9], "Te90": [7.54, 3.77, 4.22], "Te91": [8.5, 10.01, 0.74], "Te92": [2.65, 8.06, 4.56], "Te93": [1.51, 2.88, 0.31], "Te94": [0.36, 10.85, 7.84], "Te96": [9.47, 6.82, 8.78], "Te97": [1.61, 7.18, 9.13], "Te98": [0.81, 4.33, 3.38], "Te99": [6.19, 6.64, 7.04], "Te100": [10.72, 9.01, 6.07], "Te101": [6.86, 8.1, 10.89], "C102": [3.17, 1.15, 4.77]}}, {"charge": "0", "unpaired_electrons": 0, "carriers": "on or beside the defect", "lowest_of_the_charges_tried_at_fermi_levels": "above 2.00 eV and below 2.21 eV", "formation_energy_in_r2scan_ev": 3.27, "bonds_of_the_added_C": "O at 1.24, O at 1.27, O at 1.35 Å", "new_bonds_between_anions": ["O51–C102 at 1.24 Å", "O58–C102 at 1.35 Å", "O65–C102 at 1.27 Å"], "shortest_new_or_shortened_unbridged_contacts_between_the_films_cations": ["Te81–Te88 at 2.71 Å", "Te88–Te98 at 3.15 Å"], "other_minima": [{"uncorrected_energy_over_this_in_hse06_ev": 0.2, "unpaired_electrons": 0, "carriers": "some trapped elsewhere in the film"}, {"uncorrected_energy_over_this_in_hse06_ev": 0.36, "unpaired_electrons": 0, "carriers": "some trapped elsewhere in the film"}], "unpaired_electrons_tried_in_either_method": [0, 2], "starts": {"HSE06": 4, "r²SCAN": 36}, "largest_force_ev_per_angstrom": 0.017, "relaxed_positions_of_atoms_that_moved_over_0.15_angstrom": {"O1": [10.82, 6.03, 6.87], "O2": [3.26, 7.81, 10.06], "O3": [12.66, 3.4, 6.47], "O4": [8.62, 5.31, 5.31], "O5": [10.9, 3.44, 11.35], "O6": [0.39, 9.65, 6.09], "O7": [3.02, 10.35, 11.77], "O8": [7.02, 1.18, 10.32], "O9": [11.46, 1.37, 4.88], "O10": [3.43, 4.85, 2.87], "O11": [6.78, 2.73, 6.41], "O12": [9.92, 2.84, 2.4], "O14": [8.5, 0.66, 7.33], "O15": [10.02, 3.22, 6.18], "O16": [2.87, -1.13, 7.28], "O17": [4.09, 2.62, 9.67], "O18": [11.09, 3.0, 8.67], "O19": [4.32, 6.47, 12.21], "O20": [1.05, 10.5, 2.4], "O21": [1.32, 7.02, 3.06], "O22": [5.27, 1.57, 0.8], "O24": [7.99, 4.67, 2.66], "O26": [4.77, 11.44, 9.6], "O27": [5.12, 6.92, 6.93], "O28": [2.05, 4.45, 10.87], "O30": [10.32, 7.75, 0.9], "O31": [9.96, 8.33, 7.93], "O33": [3.74, 8.25, 2.64], "O34": [7.2, 10.17, 10.52], "O35": [2.63, 7.7, 7.45], "O36": [4.7, 8.66, 0.15], "O37": [9.67, 0.3, 0.95], "O38": [6.6, 9.41, 3.98], "O39": [2.43, 2.28, 1.16], "O40": [5.75, 5.09, 9.12], "O41": [6.33, 11.48, 5.79], "O42": [8.9, 7.63, 10.36], "O43": [6.92, 10.95, 1.37], "O46": [10.3, 10.52, 6.82], "O47": [0.81, 8.98, 8.83], "O48": [8.52, 3.31, 9.79], "O49": [11.25, 10.17, 4.37], "O50": [7.6, 6.9, 8.13], "O51": [1.97, 1.87, 4.04], "O52": [12.19, 9.92, 0.44], "O53": [4.07, 8.95, 5.39], "O54": [3.1, 5.19, 8.72], "O55": [8.93, 9.61, 2.6], "O56": [2.0, 0.58, 9.52], "O57": [2.94, 6.61, 4.86], "O58": [3.46, 1.99, 5.7], "O59": [10.05, 10.88, 9.51], "O60": [6.49, 5.9, 0.46], "O62": [5.99, 4.75, 4.48], "O63": [0.9, 4.62, 2.04], "O64": [11.37, 6.97, 9.78], "O65": [14.05, 0.91, 6.48], "O66": [0.67, 7.68, 10.96], "O67": [10.74, 5.17, 1.93], "Te68": [3.97, 4.48, 10.19], "Te69": [11.4, 2.02, 6.72], "Te70": [0.19, 0.0, 3.62], "Te71": [6.96, 2.94, 11.06], "Te72": [6.61, 11.33, 3.84], "Te73": [8.96, 10.28, 8.22], "Te74": [4.22, 8.65, 7.21], "Te75": [10.13, 2.3, 10.09], "Te76": [5.08, 5.7, 2.03], "Te77": [5.86, 11.23, 11.35], "Te78": [6.67, 1.05, 7.06], "Te79": [9.95, 0.96, 2.63], "Te80": [11.38, 6.89, 2.21], "Te81": [1.38, 4.12, 7.57], "Te82": [1.03, 11.09, 0.55], "Te83": [8.18, 8.25, 3.69], "Te84": [3.0, 8.06, 0.59], "Te85": [4.63, 2.2, 2.46], "Te86": [9.13, 4.16, 1.14], "Te87": [3.51, 1.04, 8.63], "Te88": [3.59, 3.99, 6.01], "Te89": [11.73, 8.66, 10.84], "Te90": [7.47, 3.73, 4.29], "Te91": [8.37, 9.95, 0.73], "Te92": [2.59, 8.31, 4.1], "Te93": [0.91, 3.22, 0.79], "Te94": [0.96, 10.53, 7.64], "Te95": [10.45, 4.97, 5.43], "Te96": [9.71, 6.67, 8.84], "Te97": [1.74, 7.2, 9.17], "Te98": [1.84, 5.29, 3.74], "Te99": [6.41, 5.64, 7.46], "Te100": [10.85, 8.97, 5.86], "Te101": [7.01, 7.74, 10.97], "C102": [2.26, 1.6, 5.21]}}, {"charge": "−1", "unpaired_electrons": 1, "carriers": "some trapped elsewhere in the film", "formation_energy_in_r2scan_ev": 4.96, "correction_included_in_hse06_ev": 0.08, "bonds_of_the_added_C": "O at 1.15, O at 1.16 Å", "new_bonds_between_anions": ["O51–C102 at 1.16 Å", "O58–C102 at 1.15 Å"], "shortest_new_or_shortened_unbridged_contacts_between_the_films_cations": ["Te81–Te88 at 2.66 Å"], "atoms_with_most_spin": [{"atom": "Te88", "spin": 0.55, "from_the_added_atom_angstrom": 3.2, "bonds": "Te at 2.66 Å"}, {"atom": "Te81", "spin": 0.21, "from_the_added_atom_angstrom": 4.2, "bonds": "O at 2.01, Te at 2.66 Å"}], "trapped_pairs": [{"what": "a pair of electrons", "mainly_on": [{"atom": "Te81", "share": 0.27, "from_the_added_atom_angstrom": 4.2, "bonds": "O at 2.01, Te at 2.66 Å"}, {"atom": "Te88", "share": 0.13, "from_the_added_atom_angstrom": 3.2, "bonds": "Te at 2.66 Å"}]}], "other_minima": [{"uncorrected_energy_over_this_in_hse06_ev": 0.14, "unpaired_electrons": 1}], "unpaired_electrons_tried_in_either_method": [1], "starts": {"HSE06": 5, "r²SCAN": 40}, "largest_force_ev_per_angstrom": 0.029, "relaxed_positions_of_atoms_that_moved_over_0.15_angstrom": {"O1": [10.77, 6.05, 7.01], "O2": [3.15, 7.8, 10.1], "O3": [12.8, 3.18, 6.44], "O4": [8.63, 5.37, 5.32], "O5": [11.2, 3.51, 11.42], "O6": [0.04, 9.58, 6.31], "O8": [7.15, 1.14, 10.27], "O9": [11.48, 1.28, 4.91], "O10": [3.53, 4.7, 2.91], "O11": [6.85, 2.81, 6.3], "O12": [10.13, 2.91, 2.41], "O13": [8.09, 2.62, 0.79], "O14": [8.29, 0.67, 7.4], "O15": [10.17, 3.33, 6.16], "O16": [2.4, -1.16, 7.51], "O18": [11.54, 2.87, 8.8], "O19": [4.15, 6.4, 12.28], "O20": [0.81, 10.21, 2.44], "O21": [1.21, 6.6, 2.87], "O24": [8.17, 4.76, 2.6], "O25": [6.53, 2.3, 3.24], "O26": [4.71, 11.59, 9.63], "O27": [5.05, 7.32, 7.04], "O28": [2.35, 4.33, 10.87], "O29": [9.97, 7.35, 3.66], "O30": [10.02, 7.8, 0.98], "O31": [9.93, 8.34, 8.02], "O32": [11.82, 0.65, 2.57], "O33": [3.44, 8.25, 2.71], "O35": [2.39, 7.57, 7.49], "O38": [6.45, 9.4, 4.0], "O39": [2.78, 2.03, 1.05], "O40": [5.89, 5.19, 8.94], "O41": [6.32, 11.54, 5.75], "O42": [8.69, 7.71, 10.26], "O43": [6.93, 10.94, 1.32], "O45": [5.39, 3.97, 1.41], "O46": [10.08, 10.52, 6.87], "O47": [0.64, 8.58, 9.07], "O48": [8.9, 3.1, 9.76], "O49": [11.06, 10.11, 4.48], "O50": [7.59, 7.04, 7.84], "O51": [2.3, 1.5, 4.0], "O52": [12.14, 9.89, 0.31], "O53": [3.46, 9.0, 5.42], "O54": [3.23, 5.35, 8.74], "O55": [8.79, 9.58, 2.7], "O56": [2.04, 1.01, 9.9], "O57": [2.73, 6.44, 4.83], "O58": [3.59, 0.46, 5.61], "O59": [9.89, 11.01, 9.56], "O60": [6.32, 6.01, 0.37], "O61": [8.71, 8.9, 5.4], "O62": [6.09, 4.81, 4.32], "O63": [1.0, 4.03, 2.06], "O64": [11.12, 6.77, 9.88], "O65": [13.15, 0.65, 7.04], "O66": [0.25, 7.45, 11.36], "O67": [10.93, 5.31, 2.04], "Te68": [4.23, 4.57, 10.09], "Te69": [11.42, 1.88, 6.77], "Te70": [0.03, -0.2, 3.68], "Te71": [7.28, 2.92, 10.98], "Te73": [8.77, 10.38, 8.31], "Te74": [3.79, 8.82, 7.23], "Te75": [10.55, 2.23, 10.22], "Te76": [5.08, 5.74, 1.96], "Te77": [5.9, 11.34, 11.37], "Te78": [6.53, 1.17, 6.97], "Te79": [9.93, 1.05, 2.7], "Te80": [11.31, 7.14, 2.18], "Te81": [1.52, 3.96, 7.38], "Te83": [8.13, 8.11, 3.79], "Te84": [2.86, 8.02, 0.64], "Te85": [4.82, 2.29, 2.35], "Te86": [9.41, 4.27, 1.16], "Te87": [3.41, 1.17, 8.72], "Te88": [3.81, 3.85, 6.04], "Te89": [11.6, 8.45, 10.77], "Te90": [7.59, 3.8, 4.2], "Te91": [8.4, 9.86, 0.83], "Te92": [2.2, 8.07, 4.09], "Te93": [1.22, 2.87, 0.6], "Te94": [0.49, 10.62, 7.83], "Te95": [10.47, 5.07, 5.48], "Te96": [9.48, 6.64, 8.82], "Te97": [1.74, 6.96, 9.21], "Te98": [1.84, 4.97, 3.63], "Te99": [6.26, 5.89, 7.22], "Te100": [10.65, 8.88, 6.07], "Te101": [6.81, 7.89, 10.9], "C102": [2.95, 0.99, 4.82]}}, {"charge": "−2", "unpaired_electrons": 0, "lowest_of_the_charges_tried_at_fermi_levels": "above 2.21 eV", "formation_energy_in_r2scan_ev": 6.53, "correction_included_in_hse06_ev": 0.27, "bonds_of_the_added_C": "O at 1.20, O at 1.24, Te at 2.33 Å", "new_bonds_between_anions": ["O51–C102 at 1.24 Å", "O58–C102 at 1.20 Å"], "shortest_new_or_shortened_unbridged_contacts_between_the_films_cations": ["Te81–Te88 at 2.73 Å", "Te88–Te98 at 3.19 Å"], "other_minima": [{"uncorrected_energy_over_this_in_hse06_ev": -0.17, "unpaired_electrons": 0, "carriers": "some trapped elsewhere in the film"}], "unpaired_electrons_tried_in_either_method": [0], "starts": {"HSE06": 2, "r²SCAN": 20}, "largest_force_ev_per_angstrom": 0.032, "relaxed_positions_of_atoms_that_moved_over_0.15_angstrom": {"O1": [10.86, 5.98, 6.97], "O2": [3.17, 7.78, 10.23], "O3": [12.57, 3.26, 6.55], "O4": [8.94, 5.37, 5.01], "O5": [11.11, 3.34, 11.48], "O6": [0.11, 9.64, 6.32], "O8": [7.02, 1.23, 10.17], "O9": [11.42, 1.31, 4.95], "O10": [3.64, 4.83, 3.0], "O11": [6.98, 2.81, 6.42], "O12": [10.0, 2.82, 2.48], "O14": [8.25, 0.54, 7.41], "O15": [10.04, 3.3, 6.17], "O16": [2.4, -0.97, 7.51], "O17": [4.19, 2.63, 9.58], "O18": [11.38, 2.86, 8.83], "O19": [4.3, 6.46, 12.33], "O20": [1.05, 10.44, 2.56], "O21": [1.36, 6.91, 3.22], "O23": [4.98, 11.66, 3.15], "O24": [8.07, 4.67, 2.56], "O26": [4.62, 11.5, 9.57], "O27": [5.37, 7.66, 7.81], "O28": [2.19, 4.47, 10.81], "O29": [10.2, 7.45, 3.58], "O30": [10.17, 7.53, 0.88], "O31": [9.88, 8.24, 7.88], "O32": [11.95, 0.76, 2.62], "O34": [6.99, 10.16, 10.25], "O35": [2.63, 7.72, 7.6], "O37": [9.82, 0.26, 1.02], "O38": [6.61, 9.44, 3.9], "O39": [2.68, 2.31, 1.03], "O40": [5.94, 5.15, 9.06], "O41": [6.26, 11.57, 5.7], "O42": [8.65, 7.61, 10.08], "O43": [7.04, 11.02, 1.16], "O45": [5.41, 3.95, 1.49], "O46": [10.13, 10.49, 6.88], "O47": [0.68, 8.63, 8.97], "O48": [8.77, 3.22, 9.8], "O49": [11.25, 10.2, 4.48], "O50": [7.73, 6.51, 7.41], "O51": [1.77, 2.07, 3.95], "O52": [12.2, 9.62, 0.63], "O53": [4.02, 8.96, 5.6], "O54": [3.31, 5.12, 8.56], "O55": [8.94, 9.61, 2.56], "O56": [1.9, 0.79, 9.78], "O57": [3.05, 6.56, 4.98], "O58": [3.05, 0.57, 5.03], "O59": [9.81, 10.8, 9.55], "O60": [6.47, 5.98, 0.43], "O62": [6.26, 4.94, 4.51], "O63": [1.15, 4.59, 2.04], "O64": [11.17, 6.75, 9.75], "O65": [13.03, 0.73, 7.11], "O66": [0.46, 7.31, 11.06], "O67": [10.88, 5.13, 2.1], "Te68": [4.1, 4.46, 10.09], "Te69": [11.29, 1.84, 6.83], "Te70": [0.22, -0.01, 3.78], "Te71": [7.14, 2.96, 11.01], "Te72": [6.67, 11.34, 3.8], "Te73": [8.74, 10.21, 8.23], "Te74": [3.99, 9.0, 7.45], "Te75": [10.35, 2.2, 10.21], "Te76": [5.18, 5.74, 2.03], "Te77": [5.87, 11.31, 11.21], "Te78": [6.51, 1.17, 6.99], "Te79": [10.04, 0.93, 2.72], "Te80": [11.39, 6.93, 2.18], "Te81": [1.4, 3.94, 7.46], "Te84": [2.96, 8.05, 0.73], "Te85": [4.79, 2.25, 2.39], "Te86": [9.32, 4.14, 1.17], "Te87": [3.29, 1.1, 8.65], "Te88": [3.6, 3.39, 5.94], "Te89": [11.65, 8.36, 10.75], "Te90": [7.69, 3.86, 4.28], "Te91": [8.5, 9.96, 0.71], "Te92": [2.57, 8.25, 4.28], "Te93": [1.13, 3.22, 0.77], "Te94": [0.48, 10.68, 7.86], "Te95": [10.7, 4.92, 5.48], "Te96": [9.55, 6.52, 8.66], "Te97": [1.74, 7.05, 9.26], "Te98": [2.01, 5.2, 3.84], "Te99": [6.0, 5.9, 7.34], "Te100": [10.81, 8.96, 5.96], "Te101": [6.88, 7.81, 10.9], "C102": [2.61, 1.66, 4.75]}}]}